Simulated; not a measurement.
{"formula": "Cu2MgV2O8", "space_group": "P2_1/c", "property": "a calculation that gave no result", "of": {"calculation": "magnetocrystalline anisotropy", "settings": {"functional": "r2SCAN", "self-consistent": false}}, "method": {"name": "magnetocrystalline anisotropy, for the crystal as relaxed in r²SCAN+U (U = 3 eV on Cu and 1 eV on V)", "program": "dft"}, "notes": ["The remaining notes are on the crystal's structure and ground state.", "In our tests on ten oxides and oxychlorides of divalent Cu, the gap in r²SCAN with a U missed measured ones by 0.4 eV on average, and was from 1.0 too narrow to 0.4 too wide.", "r²SCAN+U can choose the wrong magnetic order, or give one to a crystal that really has none."], "structure": {"cell": {"a": 6.445, "b": 8.261, "c": 11.584, "beta": 90.29}, "sites": [["Cu", "4e", 0.1239, 0.0567, 0.376], ["Cu", "4e", 0.2639, 0.6851, 0.3726], ["Mg", "4e", 0.3875, 0.162, 0.95], ["V", "4e", 0.1085, 0.5856, 0.6333], ["V", "4e", 0.3958, 0.0396, 0.653], ["O", "4e", 0.0096, 0.0992, 0.1414], ["O", "4e", 0.0787, 0.2155, 0.9152], ["O", "4e", 0.1631, 0.5116, 0.0941], ["O", "4e", 0.1863, 0.6311, 0.7742], ["O", "4e", 0.31, 0.575, 0.5304], ["O", "4e", 0.3749, 0.0383, 0.7975], ["O", "4e", 0.4179, 0.105, 0.3849], ["O", "4e", 0.4623, 0.2322, 0.6055]], "relaxed_in": "r²SCAN+U (U = 3 eV on Cu and 1 eV on V)", "starting_structure": "a measured one from the Crystallography Open Database"}, "ground_state": {"method": "r²SCAN+U", "program": "dft", "energy_above_hull_meV_per_atom": 0, "magnetic_order": "antiferromagnetic"}, "notes_on_the_results": {"notes": ["The anisotropy is not settled, since second variation couldn't be solved, and self-consistent runs alone aren't made for an order of so low a symmetry. The finest k-mesh has 18 points, with a smearing of 0.05 eV."]}, "run_times": {"this_calculation": ["r²SCAN single point with force-theorem magnetic anisotropy, stopped by an error (52 atoms, 18 k-points, spin-polarised): 2.4 min on 16 vCPUs (AMD EPYC).", "r²SCAN single point (52 atoms, 18 k-points, spin-polarised): 80 s on 16 vCPUs (AMD EPYC).", "pymatgen, Ewald sums of magnetic dipoles: 1 s on 4 vCPUs (AMD EPYC).", "Together these used 60 vCPU-minutes."]}}